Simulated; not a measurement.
{"material": "amorphous Sc₀.₉Tb₀.₁O₁.₂₉N₀.₁₄ on GaN", "family": "amorphous insulators on GaN and silicon carbide", "design": {"channel": "GaN", "host": "Sc", "guest": "Tb", "share": 0.1, "nitrogen": 0.1}, "what": "one cell of amorphous Sc₀.₉Tb₀.₁O₁.₂₉N₀.₁₄", "formula": "Sc38Tb4N6O54", "method": "Quenched from the melt with the learned potential PET-MAD, which also gave the vibrations, and relaxed with its cell in r²SCAN (our DFT code). The gap with vibrations is from one snapshot, so its difference from the gap at rest is noisy. A gap is at Γ. It passes over one filled level for every 20 anions, and up to as many empty ones that are spread over fewer than ten atoms. The optical permittivity is from r²SCAN in VASP.", "check_against_measurements": {"summary": "Barriers for holes were compared with 18 photoemission values from three groups, mostly of simple oxides on GaN. A change of insulator within one group's values was 0.63 eV off, against 1.03 eV for predicting no change, but among the metal oxides alone it was hardly better than predicting no change. Barriers for electrons failed the same check (1.6 eV off, no better than no change), and oxynitrides, the interface's own dipole and the other properties are unchecked.", "properties": {"barrier for holes": {"bar": "missed, with an error in a change of 0.63 eV, where 0.5 was allowed and predicting no change gives 1.03", "least_change_taken_as_resolved": "0.65 eV"}}, "failed": {"barrier for electrons": "an error in a change of 1.63 eV, against a bar of 0.50 and 1.60 for predicting no change"}}, "known_limit": "Against 12 measured cases on GaN and SiC, ten of this method's conduction edges were within about 0.8 eV, as often high as low. MgO's was about 3 eV too low, and that of an oxide of Al and Ti 1.5 eV too high. So a change in the barrier for electrons between insulators was no better than predicting none. Where our DFT code holds a lanthanide's 4f shell in the core, it uses pslibrary's PAW files with an added f projector. That projector was set by agreement with VASP, so a repeat in VASP isn't wholly independent.", "caveats": ["The learned potential treated Tb as Y. DFT has Tb with its 4f shell in the core, so the edges leave out any 4f levels.", "By our own rule, a cell is partly crystallised if its cations' strongest Bragg peak is over half a perfect crystal's. Glassy ones have 0.15 to 0.4 of it, and some lie between.", "The hybrid's gaps of these glasses can miss those of real films by about 2 eV either way. Silica's is 9.9 eV against a measured 8.9 (Afanas'ev and Stesmans, 2000), and MgO's barriers on GaN are 2.3 eV for holes and 0.1 for electrons, against a measured 1.2 and 2.8 (Supardan and colleagues, 2019)."], "quench_ps": 13.8, "partly_crystallised": false, "gap_ev": {"r2scan": 3.738, "hse06": 4.762, "dielectric_dependent_pbe0": 5.337, "dielectric_dependent_pbe0_with_vibrations": 5.345}, "cations": {"Sc": {"anions_around": 5.658, "median_bond_angstrom": 2.103}, "Tb": {"anions_around": 6.25, "median_bond_angstrom": 2.307}}, "largest_force_left_ev_angstrom": 0.054, "structure_from_learned_potential": {"lattice_angstrom": [[10.982, 0.0, 0.0], [0.0, 10.982, 0.0], [0.0, 0.0, 10.982]], "sites_fractional": [["O", 0.595, 0.1996, 0.6923], ["Sc", 0.0477, 0.7173, 0.4412], ["Sc", 0.6644, 0.4834, 0.6212], ["O", 0.9909, 0.6623, 0.8227], ["Sc", 0.571, 0.7357, 0.2524], ["O", 0.2529, 0.321, 0.9655], ["O", 0.2777, 0.2337, 0.48], ["Sc", 0.3349, 0.7112, 0.021], ["O", 0.3731, 0.9017, 0.4905], ["O", 0.801, 0.1136, 0.4027], ["Sc", 0.8689, 0.0868, 0.0252], ["O", 0.8885, 0.8606, 0.4542], ["O", 0.4173, 0.5505, 0.9814], ["O", 0.0522, 0.8948, 0.7427], ["Sc", 0.6087, 0.9008, 0.0393], ["Sc", 0.1479, 0.9899, 0.8727], ["O", 0.5753, 0.0232, 0.2068], ["N", 0.4936, 0.4336, 0.5479], ["Sc", 0.1912, 0.0436, 0.3735], ["O", 0.5679, 0.9241, 0.708], ["O", 0.1225, 0.1862, 0.285], ["Sc", 0.6013, 0.5892, 0.9451], ["O", 0.9256, 0.7311, 0.0377], ["Tb", 0.9165, 0.2182, 0.2725], ["N", 0.4182, 0.8096, 0.1648], ["O", 0.9854, 0.4004, 0.872], ["O", 0.0947, 0.1728, 0.8045], ["O", 0.7036, 0.6134, 0.3385], ["O", 0.9933, 0.9603, 0.9718], ["O", 0.9083, 0.0077, 0.2009], ["Sc", 0.9245, 0.2566, 0.7678], ["Sc", 0.1554, 0.3751, 0.8216], ["Sc", 0.3837, 0.0144, 0.1258], ["N", 0.2492, 0.8192, 0.8941], ["O", 0.733, 0.4435, 0.9626], ["O", 0.788, 0.1847, 0.879], ["O", 0.6207, 0.8541, 0.4096], ["Sc", 0.7706, 0.7135, 0.4747], ["O", 0.2286, 0.065, 0.0297], ["Sc", 0.077, 0.5476, 0.2136], ["Tb", 0.3791, 0.1798, 0.8875], ["O", 0.6479, 0.612, 0.1174], ["O", 0.3213, 0.2998, 0.7196], ["O", 0.1581, 0.8637, 0.3195], ["O", 0.5134, 0.3093, 0.9423], ["Sc", 0.1644, 0.2276, 0.1007], ["Sc", 0.15, 0.7073, 0.7663], ["O", 0.8086, 0.8812, 0.7167], ["Sc", 0.9427, 0.965, 0.6039], ["Sc", 0.7177, 0.2115, 0.5335], ["Sc", 0.9235, 0.4272, 0.5258], ["O", 0.3509, 0.0492, 0.299], ["Sc", 0.9068, 0.8198, 0.8699], ["Sc", 0.5569, 0.4921, 0.3779], ["N", 0.5385, 0.3989, 0.2216], ["Sc", 0.8963, 0.5484, 0.9328], ["O", 0.9171, 0.6066, 0.5193], ["O", 0.1552, 0.7466, 0.5827], ["Sc", 0.496, 0.9982, 0.3874], ["Sc", 0.6648, 0.7711, 0.7517], ["O", 0.7981, 0.3696, 0.6877], ["N", 0.1132, 0.0338, 0.5413], ["O", 0.2144, 0.5375, 0.782], ["O", 0.4057, 0.2041, 0.1231], ["Sc", 0.719, 0.4236, 0.1404], ["Sc", 0.782, 0.9526, 0.3192], ["O", 0.7589, 0.6726, 0.872], ["O", 0.0051, 0.3869, 0.364], ["Sc", 0.2885, 0.7319, 0.2955], ["O", 0.719, 0.8315, 0.1831], ["Sc", 0.7059, 0.0418, 0.7675], ["Sc", 0.442, 0.2612, 0.5719], ["Sc", 0.5636, 0.2123, 0.2309], ["Sc", 0.2299, 0.9086, 0.6099], ["Sc", 0.4018, 0.3898, 0.0823], ["Sc", 0.1744, 0.1858, 0.6335], ["O", 0.1691, 0.5925, 0.3667], ["O", 0.7406, 0.2423, 0.1692], ["O", 0.1908, 0.679, 0.1382], ["Tb", 0.0477, 0.8504, 0.1403], ["Sc", 0.8195, 0.6728, 0.1732], ["O", 0.4498, 0.657, 0.3788], ["O", 0.2997, 0.0288, 0.744], ["Sc", 0.4887, 0.7603, 0.5363], ["O", 0.4763, 0.0066, 0.9543], ["N", 0.646, 0.6687, 0.5985], ["O", 0.9869, 0.2148, 0.0806], ["O", 0.5514, 0.1706, 0.4339], ["Sc", 0.184, 0.3469, 0.3662], ["O", 0.9696, 0.703, 0.2712], ["O", 0.745, 0.9553, 0.9381], ["O", 0.8977, 0.5033, 0.1337], ["O", 0.213, 0.4003, 0.1947], ["Sc", 0.4172, 0.8822, 0.8153], ["O", 0.8397, 0.1148, 0.6502], ["O", 0.5367, 0.7692, 0.9135], ["Sc", 0.6595, 0.3215, 0.8436], ["Tb", 0.3974, 0.5197, 0.7205], ["O", 0.7473, 0.3805, 0.4615], ["O", 0.3938, 0.7248, 0.6891], ["O", 0.5824, 0.4889, 0.7829], ["O", 0.0502, 0.3274, 0.6246]]}, "structure_after_r2scan": {"lattice_angstrom": [[10.883, 0.207, -0.228], [0.207, 10.846, -0.094], [-0.228, -0.094, 11.29]], "sites_fractional": [["O", 0.5961, 0.202, 0.6898], ["Sc", 0.0513, 0.7199, 0.4368], ["Sc", 0.6559, 0.4822, 0.625], ["O", 0.9886, 0.6625, 0.8351], ["Sc", 0.5713, 0.7339, 0.2476], ["O", 0.2516, 0.325, 0.9705], ["O", 0.2745, 0.2189, 0.4867], ["Sc", 0.3287, 0.7114, 0.02], ["O", 0.367, 0.916, 0.4846], ["O", 0.7932, 0.1264, 0.3961], ["Sc", 0.8609, 0.0948, 0.0279], ["O", 0.8862, 0.8614, 0.4521], ["O", 0.4191, 0.5511, 0.9929], ["O", 0.0414, 0.8936, 0.7551], ["Sc", 0.6169, 0.8853, 0.0269], ["Sc", 0.1442, 0.9906, 0.8766], ["O", 0.5855, 0.0257, 0.2298], ["N", 0.4846, 0.4351, 0.5419], ["Sc", 0.2032, 0.0373, 0.387], ["O", 0.5651, 0.928, 0.7154], ["O", 0.1279, 0.1756, 0.2828], ["Sc", 0.5958, 0.5853, 0.9405], ["O", 0.9167, 0.7311, 0.0416], ["Tb", 0.9213, 0.2124, 0.274], ["N", 0.4159, 0.8106, 0.159], ["O", 0.9865, 0.4006, 0.8736], ["O", 0.0987, 0.1708, 0.8077], ["O", 0.7105, 0.6183, 0.3333], ["O", 0.994, 0.9625, 0.9786], ["O", 0.899, 0.008, 0.2021], ["Sc", 0.9263, 0.2561, 0.7712], ["Sc", 0.157, 0.3809, 0.8195], ["Sc", 0.3919, 0.0142, 0.1272], ["N", 0.2513, 0.8171, 0.8861], ["O", 0.7339, 0.4411, 0.9559], ["O", 0.7899, 0.1822, 0.8738], ["O", 0.6191, 0.8559, 0.4108], ["Sc", 0.7731, 0.7152, 0.475], ["O", 0.2376, 0.0697, 0.026], ["Sc", 0.0848, 0.549, 0.2106], ["Tb", 0.3758, 0.1791, 0.8925], ["O", 0.6511, 0.6122, 0.1096], ["O", 0.3196, 0.2956, 0.7219], ["O", 0.1584, 0.8623, 0.3225], ["O", 0.5171, 0.3082, 0.9454], ["Sc", 0.1643, 0.2287, 0.1012], ["Sc", 0.136, 0.713, 0.7668], ["O", 0.8052, 0.8739, 0.7133], ["Sc", 0.9451, 0.9573, 0.6057], ["Sc", 0.7186, 0.2162, 0.5353], ["Sc", 0.9243, 0.4275, 0.5309], ["O", 0.3496, 0.0494, 0.2917], ["Sc", 0.9018, 0.8243, 0.8765], ["Sc", 0.5731, 0.4905, 0.3813], ["N", 0.5493, 0.4054, 0.2229], ["Sc", 0.8942, 0.5504, 0.9368], ["O", 0.927, 0.6071, 0.5137], ["O", 0.1458, 0.7493, 0.5877], ["Sc", 0.4956, 0.0088, 0.3888], ["Sc", 0.6633, 0.7672, 0.746], ["O", 0.7951, 0.3651, 0.6836], ["N", 0.1129, 0.0266, 0.5468], ["O", 0.2136, 0.5415, 0.7747], ["O", 0.4208, 0.2047, 0.1258], ["Sc", 0.7229, 0.4216, 0.1289], ["Sc", 0.7693, 0.9596, 0.3149], ["O", 0.7543, 0.6682, 0.869], ["O", 0.0076, 0.3734, 0.3809], ["Sc", 0.2903, 0.7316, 0.2887], ["O", 0.7148, 0.831, 0.1828], ["Sc", 0.7079, 0.0398, 0.7611], ["Sc", 0.4401, 0.2613, 0.577], ["Sc", 0.5772, 0.2152, 0.2348], ["Sc", 0.2418, 0.8999, 0.6124], ["Sc", 0.4066, 0.3898, 0.083], ["Sc", 0.1755, 0.1794, 0.6411], ["O", 0.1777, 0.5953, 0.3616], ["O", 0.7452, 0.2358, 0.1561], ["O", 0.19, 0.678, 0.1349], ["Tb", 0.0379, 0.8548, 0.1475], ["Sc", 0.8202, 0.6694, 0.1772], ["O", 0.4545, 0.6622, 0.3729], ["O", 0.2974, 0.0264, 0.7482], ["Sc", 0.4924, 0.7681, 0.5235], ["O", 0.4807, 0.0013, 0.9612], ["N", 0.6461, 0.6664, 0.591], ["O", 0.9863, 0.2129, 0.0831], ["O", 0.5499, 0.1775, 0.4416], ["Sc", 0.1858, 0.3328, 0.3663], ["O", 0.9735, 0.7035, 0.2692], ["O", 0.7462, 0.9516, 0.9341], ["O", 0.9001, 0.4973, 0.1361], ["O", 0.2081, 0.3935, 0.1999], ["Sc", 0.4159, 0.8833, 0.818], ["O", 0.8387, 0.1098, 0.6474], ["O", 0.5361, 0.764, 0.9066], ["Sc", 0.6527, 0.3193, 0.8407], ["Tb", 0.3874, 0.5372, 0.6952], ["O", 0.7365, 0.3934, 0.4661], ["O", 0.3927, 0.7447, 0.6716], ["O", 0.5678, 0.4903, 0.7788], ["O", 0.0484, 0.3282, 0.6389]]}, "run_times": ["r²SCAN and HSE06 on the channel's crystal in our DFT code (4 atoms): 11 s on 16 vCPUs (Intel Xeon).", "melt, quench and vibrations of the glass with PET-MAD, 6 runs (102 atoms): 1,616 to 1,749 s each on 4 vCPUs (AMD EPYC).", "r²SCAN relaxation of the glass in our DFT code, 6 runs (102 atoms): 193 to 547 s each on 16 vCPUs (Intel Xeon).", "levels of the glass in our DFT code, once with HSE06 and twice with dielectric-dependent PBE0, 6 runs (102 atoms): 389 to 582 s each on 16 vCPUs (Intel Xeon).", "melt and quench of the insulator on the channel with PET-MAD, 10 runs (293 atoms): 1,023 to 1,816 s each on 16 vCPUs (AMD EPYC).", "r²SCAN relaxation of the stack in our DFT code, 10 runs (383 atoms): 546 to 1,021 s each on 16 vCPUs (Intel Xeon)."]}